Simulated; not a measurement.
{"formula": "Ti3Mn", "space_group": "P4/mmm", "property": "electric field gradients and quadrupole couplings", "method": {"name": "r²SCAN", "program": "dft", "known_error": "In our tests on 74 crystals, none a known magnet or with a U, 83 quadrupole couplings lay typically 10% from the measured ones, but small ones can be far off, and in four salts with nearly degenerate d orbitals Fe's Mössbauer splittings were mostly 1.6 to 3 times too large."}, "notes": ["The gradients are for atoms at rest. Vzz is the tensor's principal value of largest size. A coupling is the size of eQVzz/h, for the isotope's tabulated quadrupole moment Q (Stone, IAEA, INDC(NDS)-0833, 2021). A site's number counts its element's sites in the structure's order.", "The gradients are those of the magnetic state, whose order, uneven filling of the orbitals or slight distortion can give a site a gradient or an asymmetry that the structure's symmetry forbids. Where it makes a site's atoms differ, the largest is given. An NQR line leaves out the hyperfine field of that order, which would split it.", "The remaining notes are on the crystal's structure and ground state.", "r²SCAN can give a metal moments that are too large, or that the real one lacks, and can choose the wrong order."], "caution": "Some of these results are doubtful; see the notes after them.", "values": {"sites": {"Ti1": {"Vzz_1e21_V_per_m2": -0.46, "asymmetry": 0.0, "isotope": "49Ti", "quadrupole_coupling_size_MHz": 2.75, "highest_NQR_line_MHz": 0.589}, "Ti2": {"Vzz_1e21_V_per_m2": 0.72, "asymmetry": 0.0, "isotope": "49Ti", "quadrupole_coupling_size_MHz": 4.32, "highest_NQR_line_MHz": 0.926}, "Mn": {"Vzz_1e21_V_per_m2": 1.0, "asymmetry": 0.0, "Vzz_axis": "along c", "isotope": "55Mn", "quadrupole_coupling_size_MHz": 7.94, "highest_NQR_line_MHz": 2.38}}}, "structure": {"cell": {"a": 3.004, "c": 6.772}, "sites": [["Ti", "1a", 0, 0, 0], ["Ti", "2h", 0.5, 0.5, 0.2907], ["Mn", "1b", 0, 0, 0.5]], "relaxed_in": "r²SCAN", "starting_structure": "a calculated one from the Alexandria database"}, "ground_state": {"method": "r²SCAN", "program": "dft", "energy_above_hull_meV_per_atom": 49, "magnetic_order": "antiferromagnetic"}, "notes_on_the_results": {"notes": ["By Löwdin's projections, Mn's d orbitals hold 6.07 electrons, and dxy + dx²−y² − (dxz + dyz)/2 − dz² is −0.05, with z along the axis of Vzz. These counts move charge from anions to cations, so they compare only between sites with like neighbours, and to about 0.03 electron. A positive imbalance makes Vzz more positive, but uneven p orbitals, which aren't counted, often outweigh it.", "At Ti1 and Ti2, a coarser mesh of k-points may change the gradient by up to a quarter, or by 0.04 × 10²¹ V/m² where it is small.", "The remaining notes are on the crystal's structure and ground state.", "Another structure of this formula, one from Alexandria in space group Immm, lies 47 meV per atom below the crystal."]}, "run_times": {"this_property": ["r²SCAN single point with electric field gradients, 2 runs (8 atoms, spin-polarised): 20 s (1,536 k-points) and 45 s (3,136 k-points) on 16 vCPUs (AMD EPYC).", "r²SCAN single point (8 atoms, 720 k-points, spin-polarised): 43 s on 4 vCPUs (AMD EPYC).", "Together these used 20 vCPU-minutes."]}}